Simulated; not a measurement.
{"formula": "ZrFe6Ge4", "space_group": "R-3m", "property": "vacancy", "of": {"defect": "Fe vacancy", "charge": 0}, "method": {"name": "r²SCAN supercell, relaxed in a fixed cell", "program": "dft", "known_error": "In 25 pure metals the vacancy's energy was 0.3 eV from the measured one on average and up to 1.1 eV off; no alloy or metallic compound was checked, and of magnetic compounds only two oxides, whose O vacancies were 0.3 and 0.9 eV too high."}, "notes": ["It is in an antiferromagnetic supercell of 88 atoms that repeats every 10.2 Å.", "In the compound the chemical potential of Fe is at most its element's, and wherever it is lower, the vacancy costs less by as much.", "The remaining notes are on the crystal's structure and ground state.", "r²SCAN puts the magnetic metals Cr, Fe and Co too low in energy beside many of their compounds, so one that has been made can seem unstable, most of all where that element is among its competing phases.", "r²SCAN can give a metal moments that are too large, or that the real one lacks, and can choose the wrong order."], "structure": {"cell": {"a": 5.095, "c": 20.052}, "sites": [["Zr", "3a", 0, 0, 0], ["Fe", "18h", 0.1632, 0.8368, 0.4366], ["Ge", "6c", 0, 0, 0.131], ["Ge", "6c", 0, 0, 0.3329]], "relaxed_in": "r²SCAN", "starting_structure": "a calculated one from the Materials Cloud three-dimensional crystals database, as copied in the data set Massive Atomic Diversity"}, "values": {"formation_energy_with_its_atom_put_in_its_element_eV": 0.99, "the_same_with_no_atom_moved_eV": 1.17, "element_as": "ferromagnetic bcc Fe (space group Im-3m)", "change_of_net_moment_muB": 3.0}, "ground_state": {"method": "r²SCAN", "program": "dft", "energy_above_hull_meV_per_atom": 4, "magnetic_order": "antiferromagnetic"}, "notes_on_the_results": {"notes": ["Relaxing moves the nearest atoms: 5 Ge by 0.11 Å inwards on average; 6 Fe by under 0.01 Å on average.", "A learned potential (PET-OMat) gave DFT its first guess, and found no other low minimum by pushing the atoms around this vacancy."]}, "run_times": {"this_property": ["The learned potential PET-OMat, relaxations of a supercell with a vacancy (87 atoms, 1 defect position): 42 s on 16 vCPUs (AMD EPYC).", "r²SCAN relaxation in a fixed cell, 2 runs (16 k-points, spin-polarised, 4 steps): 3.8 min (88 atoms) and 4.5 min (87 atoms) on 16 vCPUs (AMD EPYC).", "r²SCAN single point, 2 runs (spin-polarised): 69 s (22 atoms, 784 k-points) and 1.9 min (87 atoms, 16 k-points) on 16 vCPUs (AMD EPYC).", "r²SCAN single point (22 atoms, 64 k-points, spin-polarised): 27 s on 4 vCPUs (AMD EPYC).", "r²SCAN single point (87 atoms, 196 k-points, spin-polarised): 6.3 min on 32 vCPUs (AMD EPYC).", "Together these used 6.6 vCPU-hours.", "Its runs, timed or not, include those on the perfect crystal, but not any shared ones behind its element's energy."]}}